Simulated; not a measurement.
{"formula": "Ca3Co4Ge4", "space_group": "I-43m", "property": "magnetic ground state among collinear orders", "method": {"name": "r²SCAN", "program": "dft", "known_error": "On metals of V to Ni other than oxides and halides in our tests, it told rightly whether a magnet has a net moment or is an antiferromagnet in 82 of 96, made strong magnets' net moments 14% too large on average, and gave moments to 13 of 22 that have no magnetic order. Its competing phases and elements may have used any of our builds. Put on one zero, their energies agreed within 0.13 meV per atom in nine of ten, but about one magnetic run in fifty ended in another state."}, "notes": ["The moments are spins alone, and a site's is that within a sphere whose radius is about 0.4 of its atom's shortest bond.", "r²SCAN puts the magnetic metals Cr, Fe and Co too low in energy beside many of their compounds, so one that has been made can seem unstable, most of all where that element is among its competing phases.", "Plain r²SCAN's moments in the antiferromagnetic metals that we tested were about right where the measured ones are large, but 1 to 2 μB too high where those are about 2 μB or less. Plain r²SCAN also gives moments, small or large, to many metals that have no magnetic order."], "caution": "Some of these results are doubtful; see the notes after them.", "structure": {"cell": {"a": 7.273}, "sites": [["Ca", "6b", 0, 0.5, 0.5], ["Co", "8c", 0.1288, 0.1288, 0.1288], ["Ge", "8c", 0.3105, 0.3105, 0.3105]], "relaxed_in": "r²SCAN", "starting_structure": "a calculated one, made by putting other elements into a structure from the Materials Project or the Crystallography Open Database and relaxing it with the learned potential PET-OMat"}, "values": {"magnetic_order": "antiferromagnetic", "kind_of_order_is_decided_in_this_method": true, "net_moment_μB_per_formula_unit": 0.0, "site_moments_μB": {"Co": [1.04, -1.04]}, "list_of_orders": [{"order": "the ground state's order (spins opposed in all of the Co–Co pairs at 4.42 Å and none at 5.71 Å)", "energy_meV_per_magnetic_atom": -19.4}, {"order": "spins opposed in all of the Co–Co pairs at 4.42 Å and all at 5.71 Å (0.7 μB on only half of the Co)", "energy_meV_per_magnetic_atom": -5.4}, {"order": "no moments", "energy_meV_per_magnetic_atom": 0}]}, "ground_state": {"method": "r²SCAN", "program": "dft", "energy_above_hull_meV_per_atom": 19}, "notes_on_the_results": {"notes": ["By their coarse meshes of k-points, the list's energies can be several meV off.", "Spins are parallel out to 2.65 Å, and opposed in all of the Co–Co pairs at 4.41 Å and in none at 5.72 Å. The spins form (100) layers 1.9 Å apart, two up and two down.", "This is the lowest state found from nine collinear starts. The list's distances and energies, per Co, are from rougher runs with fewer k-points, on the structure relaxed from parallel spins. With the two compared states relaxed and with the full k-points, this state lies 29 meV per Co below the state without moments."]}}